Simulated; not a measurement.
{"material": "amorphous Al₀.₈Ga₀.₂O₁.₅ on Si", "family": "amorphous insulators on silicon, germanium and other cubic channels", "design": {"channel": "Si", "host": "Al", "guest": "Ga", "share": 0.2, "nitrogen": 0}, "what": "one periodic stack of amorphous Al₀.₈Ga₀.₂O₁.₅ and Si(001), with two interfaces", "formula": "Al43Ga11O97Si88", "method": "A stack is periodic, with two abrupt interfaces on Si(001), and has no native oxide, interlayer, hydrogen or fixed charge. The insulator has just enough extra anions to take the electrons of the faces' cut bonds. The insulator was melted and quenched between the faces by the learned potential PET-MAD, with every mass set to 25 u, under restraints that keep the channel whole, its back bonds free of anions, the anions apart and the film unpolarised. Then r²SCAN relaxed it for up to about eight steps at one k-point, with the channel's inner planes held, and lined up the two sides by the potentials at their atoms. The insulator's edges are medians over 6 cells of the glass alone, which PET-MAD quenched and r²SCAN relaxed. They are from PBE0 with 1/ε∞ of exact exchange, in one snapshot of PET-MAD's zero-point and 300 K vibrations. The channel's edges are HSE06's at r²SCAN's lattice, with the valence edge raised as spin–orbit coupling raises r²SCAN's. The code is our DFT code, but for the channel's lattice and spin–orbit shift and the glass's ε∞, which are VASP's.", "check_against_measurements": {"summary": "This method failed its check, against internal photoemission from one group on 12 channels and photoemission from seven groups on silicon. Between channels, a change in the insulator's conduction edge over the channel's valence edge was 0.68 eV off (root mean square), where 0.5 was allowed and predicting no change gives 0.70. A change of insulator was 0.69 eV off for electrons, against 0.64, and 0.87 for holes, against 0.92. Without silica, both were about twice as far off as predicting no change. Against internal photoemission, the conduction edges of insulators other than silica lay 0.5 eV too low on silicon, on average, and 0.5 eV too high on germanium. Barriers for holes were 0.7 eV too high on average, and Al₂O₃'s and HfO₂'s on silicon 0.9 to 2.3 eV too high. Nine of the alloy channels weren't compared, SiGe among them. The channel's gap, which the barrier for electrons subtracts, is unchecked, as are the density, the permittivity and the bonds.", "properties": {}}, "caveats": ["The potential feels no long-range field, and it sets where the ions near the interface end up, and so the interface's dipole. Melting eight pairs again in r²SCAN moved their mean barriers by up to 0.7 eV, and the standard errors leave that out.", "A stack has a gap if r²SCAN gives it over 0.3 eV at its one k-point. The others are averaged in, and the mean is unsound if they are the majority.", "By our own rule, a cell is partly crystallised if its cations' strongest Bragg peak is over half a perfect crystal's. Glassy ones have 0.15 to 0.4 of it, and some lie between.", "The hybrid's gaps of these glasses can miss those of real films by about 2 eV either way. Silica's is 9.9 eV against a measured 8.9 (Afanas'ev and Stesmans, 2000)."], "why_null": "On silicon, melts by this potential put the conduction edges of Al₂O₃, AlN and ZrO₂ 0.9 to 1.7 eV below those from internal photoemission, so such melts' barriers are left null where the cations are mostly Al or mostly Zr.", "against_photoemission": "This very pair wasn't compared. In the check's Al₂O₃ on Si, the insulator's conduction edge over the channel's valence edge is 1.37 eV below the median of 4 series of measurements (whose values span 0.6 eV), and the barrier for holes is 1.87 eV above the median of 6 series of measurements (whose values span 1.0 eV). This design may miss by another amount.", "this_stack": {"electron_barrier_ev": null, "hole_barrier_ev": null, "r2scan_gap_at_one_k_point_ev": 0.697}, "mean_of_all_stacks": {"electron_barrier_ev": null, "hole_barrier_ev": null, "percent_with_a_gap": 70.0}, "partly_crystallised": false, "strongest_bragg_peak_of_the_cations": 0.237, "mean_atom_of_the_channel_faces": {"bonds_to_insulator_anions": 2.0, "bonds_to_insulator_cations": 0.0, "bonds_along_the_face": 0.0, "share_with_under_four_bonds": 0.0}, "largest_force_left_ev_angstrom": 0.115, "quench_ps": 14.4, "structure_from_learned_potential": {"lattice_angstrom": [[10.88, 0.0, 0.0], [0.0, 10.88, 0.0], [0.0, 0.0, 31.599]], "sites_fractional": [["Si", 0.0196, 0.9968, 0.4382], ["Si", 0.2249, 0.2115, 0.4382], ["Si", 0.9731, 0.46, 0.4249], ["Si", 0.2787, 0.7655, 0.4283], ["Si", 0.48, 0.9771, 0.4362], ["Si", 0.7664, 0.2644, 0.4198], ["Si", 0.5166, 0.5162, 0.4292], ["Si", 0.7301, 0.7101, 0.4247], ["Si", 0.1289, 0.3578, 0.3894], ["Si", 0.3745, 0.1195, 0.3922], ["Si", 0.1253, 0.8677, 0.3895], ["Si", 0.381, 0.6248, 0.3852], ["Si", 0.6213, 0.3777, 0.3835], ["Si", 0.8829, 0.1103, 0.3891], ["Si", 0.6229, 0.8706, 0.3904], ["Si", 0.8722, 0.6084, 0.3827], ["Si", 0.0014, 0.2416, 0.3447], ["Si", 0.2474, 0.9999, 0.3461], ["Si", 0.9982, 0.7471, 0.3452], ["Si", 0.2488, 0.4955, 0.3461], ["Si", 0.4936, 0.2457, 0.3455], ["Si", 0.7487, 0.9947, 0.3462], ["Si", 0.5016, 0.7526, 0.3435], ["Si", 0.745, 0.4953, 0.3401], ["Si", 0.125, 0.125, 0.3013], ["Si", 0.375, 0.375, 0.3013], ["Si", 0.125, 0.625, 0.3013], ["Si", 0.375, 0.875, 0.3013], ["Si", 0.625, 0.125, 0.3013], ["Si", 0.875, 0.375, 0.3013], ["Si", 0.625, 0.625, 0.3013], ["Si", 0.875, 0.875, 0.3013], ["Si", 0.0, 0.0, 0.2582], ["Si", 0.25, 0.25, 0.2582], ["Si", 0.0, 0.5, 0.2582], ["Si", 0.25, 0.75, 0.2582], ["Si", 0.5, 0.0, 0.2582], ["Si", 0.75, 0.25, 0.2582], ["Si", 0.5, 0.5, 0.2582], ["Si", 0.75, 0.75, 0.2582], ["Si", 0.125, 0.375, 0.2152], ["Si", 0.375, 0.125, 0.2152], ["Si", 0.125, 0.875, 0.2152], ["Si", 0.375, 0.625, 0.2152], ["Si", 0.625, 0.375, 0.2152], ["Si", 0.875, 0.125, 0.2152], ["Si", 0.625, 0.875, 0.2152], ["Si", 0.875, 0.625, 0.2152], ["Si", 0.0, 0.25, 0.1721], ["Si", 0.25, 0.0, 0.1721], ["Si", 0.0, 0.75, 0.1721], ["Si", 0.25, 0.5, 0.1721], ["Si", 0.5, 0.25, 0.1721], ["Si", 0.75, 0.0, 0.1721], ["Si", 0.5, 0.75, 0.1721], ["Si", 0.75, 0.5, 0.1721], ["Si", 0.125, 0.125, 0.1291], ["Si", 0.375, 0.375, 0.1291], ["Si", 0.125, 0.625, 0.1291], ["Si", 0.375, 0.875, 0.1291], ["Si", 0.625, 0.125, 0.1291], ["Si", 0.875, 0.375, 0.1291], ["Si", 0.625, 0.625, 0.1291], ["Si", 0.875, 0.875, 0.1291], ["Si", 0.9993, 0.0052, 0.0832], ["Si", 0.246, 0.253, 0.0846], ["Si", 0.9963, 0.5094, 0.0857], ["Si", 0.2444, 0.7554, 0.085], ["Si", 0.4977, 0.008, 0.0853], ["Si", 0.7505, 0.2464, 0.085], ["Si", 0.4964, 0.5059, 0.0864], ["Si", 0.7493, 0.7536, 0.0842], ["Si", 0.1231, 0.3888, 0.0432], ["Si", 0.3753, 0.1338, 0.0402], ["Si", 0.1273, 0.8837, 0.0388], ["Si", 0.377, 0.6389, 0.0429], ["Si", 0.6178, 0.3728, 0.0459], ["Si", 0.8797, 0.1335, 0.0371], ["Si", 0.6266, 0.8879, 0.0425], ["Si", 0.883, 0.639, 0.039], ["Si", 0.9789, 0.2988, 0.9969], ["Si", 0.2712, 0.9937, 0.996], ["Si", 0.9906, 0.7883, 0.9891], ["Si", 0.2683, 0.4975, 0.0016], ["Si", 0.4738, 0.2848, 0.9963], ["Si", 0.7702, 0.9851, 0.9959], ["Si", 0.4792, 0.7889, 0.0004], ["Si", 0.7585, 0.4876, 0.0084], ["O", 0.2425, 0.174, 0.8643], ["O", 0.4975, 0.9006, 0.7463], ["O", 0.0331, 0.3021, 0.9492], ["O", 0.1179, 0.3526, 0.7894], ["O", 0.0959, 0.1376, 0.7277], ["O", 0.0062, 0.5259, 0.7368], ["O", 0.7259, 0.8881, 0.8031], ["O", 0.8847, 0.5031, 0.898], ["O", 0.5455, 0.7408, 0.9586], ["O", 0.8256, 0.7681, 0.458], ["Al", 0.9497, 0.1125, 0.8593], ["Al", 0.6842, 0.0168, 0.898], ["O", 0.4177, 0.6407, 0.7271], ["O", 0.667, 0.3442, 0.8862], ["Al", 0.1366, 0.8173, 0.8006], ["Ga", 0.7131, 0.4679, 0.917], ["O", 0.683, 0.1522, 0.7797], ["O", 0.2174, 0.7016, 0.4685], ["Al", 0.0251, 0.6998, 0.7298], ["Al", 0.612, 0.1212, 0.6414], ["Al", 0.8828, 0.4351, 0.7138], ["O", 0.1535, 0.4481, 0.8811], ["O", 0.1828, 0.9971, 0.5506], ["O", 0.5667, 0.2524, 0.6092], ["O", 0.5268, 0.5308, 0.6658], ["O", 0.3682, 0.39, 0.9915], ["O", 0.8067, 0.6281, 0.8146], ["O", 0.1478, 0.5474, 0.6105], ["Al", 0.6833, 0.579, 0.7841], ["O", 0.4849, 0.2744, 0.832], ["O", 0.3021, 0.0038, 0.7097], ["Al", 0.6025, 0.1636, 0.4979], ["Al", 0.3992, 0.2362, 0.6179], ["O", 0.0547, 0.6777, 0.6726], ["Ga", 0.5365, 0.5494, 0.6085], ["Al", 0.0305, 0.8323, 0.889], ["O", 0.3745, 0.8883, 0.9838], ["O", 0.5082, 0.2547, 0.9486], ["O", 0.0329, 0.1729, 0.5339], ["Ga", 0.9132, 0.7731, 0.505], ["O", 0.1434, 0.6776, 0.7703], ["O", 0.0786, 0.865, 0.7126], ["O", 0.5157, 0.0376, 0.4817], ["O", 0.4068, 0.4183, 0.8844], ["O", 0.683, 0.1961, 0.4535], ["O", 0.8385, 0.3224, 0.5816], ["Al", 0.3922, 0.4913, 0.6995], ["Al", 0.3764, 0.9991, 0.7608], ["O", 0.5015, 0.3936, 0.7285], ["O", 0.5532, 0.1107, 0.8865], ["Al", 0.4549, 0.2437, 0.7108], ["O", 0.2184, 0.9094, 0.6368], ["O", 0.4207, 0.1599, 0.7568], ["Ga", 0.6536, 0.3195, 0.5645], ["O", 0.9897, 0.419, 0.6653], ["Ga", 0.0262, 0.6536, 0.587], ["O", 0.9904, 0.8739, 0.8002], ["O", 0.4821, 0.0064, 0.8136], ["O", 0.4152, 0.7665, 0.8168], ["O", 0.2426, 0.4933, 0.5261], ["Al", 0.1434, 0.5878, 0.4952], ["Al", 0.2043, 0.0533, 0.8983], ["O", 0.8732, 0.7495, 0.7434], ["O", 0.8071, 0.7779, 0.5485], ["O", 0.8743, 0.2824, 0.7336], ["Al", 0.2937, 0.5167, 0.9063], ["O", 0.8579, 0.3871, 0.9896], ["O", 0.403, 0.4816, 0.5862], ["O", 0.6698, 0.6255, 0.8882], ["O", 0.7361, 0.5016, 0.7393], ["O", 0.5966, 0.7105, 0.7678], ["O", 0.6599, 0.4923, 0.5719], ["O", 0.8735, 0.8809, 0.9845], ["O", 0.8813, 0.5809, 0.6024], ["Ga", 0.3753, 0.3776, 0.5133], ["O", 0.7259, 0.1764, 0.5361], ["Al", 0.3178, 0.7804, 0.8634], ["Al", 0.8785, 0.1886, 0.5559], ["Al", 0.3561, 0.9577, 0.6611], ["O", 0.8675, 0.3608, 0.4402], ["O", 0.6264, 0.6139, 0.4448], ["Al", 0.6053, 0.8281, 0.6391], ["O", 0.3751, 0.8711, 0.445], ["O", 0.3176, 0.5074, 0.796], ["O", 0.72, 0.026, 0.9499], ["Al", 0.4342, 0.6296, 0.784], ["Ga", 0.1567, 0.3053, 0.846], ["O", 0.5764, 0.8755, 0.882], ["Al", 0.2032, 0.168, 0.538], ["O", 0.5464, 0.5248, 0.8083], ["Al", 0.1641, 0.5052, 0.7642], ["O", 0.3002, 0.237, 0.5741], ["O", 0.6637, 0.9675, 0.6203], ["O", 0.9395, 0.1216, 0.8031], ["O", 0.2286, 0.4935, 0.7064], ["Ga", 0.7469, 0.6451, 0.5733], ["O", 0.8981, 0.8905, 0.6588], ["O", 0.1237, 0.1022, 0.4498], ["O", 0.3738, 0.3108, 0.6676], ["O", 0.2302, 0.547, 0.9551], ["O", 0.9862, 0.9368, 0.4904], ["Ga", 0.0123, 0.2269, 0.7645], ["Al", 0.5483, 0.7196, 0.9059], ["Al", 0.8584, 0.7855, 0.8037], ["O", 0.0427, 0.776, 0.9408], ["O", 0.0517, 0.9996, 0.8838], ["Al", 0.2082, 0.8608, 0.5833], ["Al", 0.2754, 0.5704, 0.5751], ["Al", 0.4637, 0.9916, 0.8693], ["O", 0.9041, 0.0359, 0.5783], ["O", 0.2654, 0.2441, 0.4898], ["Al", 0.4344, 0.4251, 0.8288], ["O", 0.0374, 0.5083, 0.4668], ["O", 0.3856, 0.664, 0.8934], ["Al", 0.152, 0.994, 0.7329], ["Al", 0.6325, 0.4515, 0.6998], ["O", 0.9961, 0.267, 0.8677], ["O", 0.2303, 0.9413, 0.7813], ["O", 0.6824, 0.5317, 0.9673], ["O", 0.32, 0.9362, 0.8819], ["O", 0.5971, 0.1801, 0.6947], ["Al", 0.0227, 0.0062, 0.5403], ["Al", 0.7937, 0.0412, 0.7959], ["Ga", 0.8688, 0.4224, 0.6253], ["O", 0.4381, 0.0803, 0.6367], ["O", 0.0513, 0.8181, 0.5971], ["O", 0.159, 0.7734, 0.8551], ["O", 0.2832, 0.7287, 0.5695], ["Al", 0.5343, 0.1626, 0.7979], ["O", 0.7591, 0.4127, 0.6692], ["O", 0.6114, 0.7043, 0.6038], ["O", 0.7984, 0.0522, 0.8605], ["Al", 0.8264, 0.0004, 0.6263], ["O", 0.7832, 0.1346, 0.6537], ["Al", 0.8234, 0.6323, 0.8706], ["Al", 0.0638, 0.8392, 0.6564], ["Al", 0.007, 0.3931, 0.9049], ["O", 0.5233, 0.2899, 0.5233], ["Ga", 0.7608, 0.1595, 0.7158], ["Al", 0.1114, 0.5249, 0.6673], ["Al", 0.5633, 0.8554, 0.7966], ["Al", 0.5245, 0.7684, 0.7154], ["O", 0.4341, 0.4579, 0.4662], ["O", 0.46, 0.8318, 0.6637], ["O", 0.219, 0.0526, 0.9526], ["O", 0.6752, 0.7963, 0.689], ["O", 0.8117, 0.0065, 0.7354], ["O", 0.8943, 0.7742, 0.8668], ["Al", 0.8163, 0.8632, 0.7091], ["O", 0.036, 0.67, 0.5281], ["Al", 0.5229, 0.2778, 0.8935]]}, "structure_after_r2scan": {"lattice_angstrom": [[10.88, 0.0, 0.0], [0.0, 10.88, 0.0], [0.0, 0.0, 31.599]], "sites_fractional": [["Si", 0.0185, 0.9974, 0.4378], ["Si", 0.2209, 0.2081, 0.4386], ["Si", 0.9731, 0.4596, 0.4273], ["Si", 0.2787, 0.7651, 0.4284], ["Si", 0.4781, 0.9745, 0.4363], ["Si", 0.7653, 0.2677, 0.4218], ["Si", 0.5188, 0.5171, 0.4272], ["Si", 0.7277, 0.7102, 0.4253], ["Si", 0.1273, 0.3582, 0.3908], ["Si", 0.3738, 0.1191, 0.3931], ["Si", 0.1248, 0.8668, 0.3899], ["Si", 0.3804, 0.6255, 0.385], ["Si", 0.6236, 0.3771, 0.3831], ["Si", 0.8792, 0.1116, 0.3905], ["Si", 0.6219, 0.8705, 0.3909], ["Si", 0.8739, 0.6094, 0.3847], ["Si", 0.0007, 0.241, 0.3453], ["Si", 0.2465, 0.0002, 0.3462], ["Si", 0.9976, 0.7465, 0.3452], ["Si", 0.2484, 0.4948, 0.3462], ["Si", 0.4939, 0.2459, 0.3455], ["Si", 0.7481, 0.9946, 0.3463], ["Si", 0.5018, 0.7527, 0.3432], ["Si", 0.7473, 0.4971, 0.3405], ["Si", 0.125, 0.125, 0.3013], ["Si", 0.375, 0.375, 0.3013], ["Si", 0.125, 0.625, 0.3013], ["Si", 0.375, 0.875, 0.3013], ["Si", 0.625, 0.125, 0.3013], ["Si", 0.875, 0.375, 0.3013], ["Si", 0.625, 0.625, 0.3013], ["Si", 0.875, 0.875, 0.3013], ["Si", 0.0, 0.0, 0.2582], ["Si", 0.25, 0.25, 0.2582], ["Si", 0.0, 0.5, 0.2582], ["Si", 0.25, 0.75, 0.2582], ["Si", 0.5, 0.0, 0.2582], ["Si", 0.75, 0.25, 0.2582], ["Si", 0.5, 0.5, 0.2582], ["Si", 0.75, 0.75, 0.2582], ["Si", 0.125, 0.375, 0.2152], ["Si", 0.375, 0.125, 0.2152], ["Si", 0.125, 0.875, 0.2152], ["Si", 0.375, 0.625, 0.2152], ["Si", 0.625, 0.375, 0.2152], ["Si", 0.875, 0.125, 0.2152], ["Si", 0.625, 0.875, 0.2152], ["Si", 0.875, 0.625, 0.2152], ["Si", 0.0, 0.25, 0.1721], ["Si", 0.25, 0.0, 0.1721], ["Si", 0.0, 0.75, 0.1721], ["Si", 0.25, 0.5, 0.1721], ["Si", 0.5, 0.25, 0.1721], ["Si", 0.75, 0.0, 0.1721], ["Si", 0.5, 0.75, 0.1721], ["Si", 0.75, 0.5, 0.1721], ["Si", 0.125, 0.125, 0.1291], ["Si", 0.375, 0.375, 0.1291], ["Si", 0.125, 0.625, 0.1291], ["Si", 0.375, 0.875, 0.1291], ["Si", 0.625, 0.125, 0.1291], ["Si", 0.875, 0.375, 0.1291], ["Si", 0.625, 0.625, 0.1291], ["Si", 0.875, 0.875, 0.1291], ["Si", 0.9997, 0.0036, 0.0839], ["Si", 0.2474, 0.2516, 0.0854], ["Si", 0.9971, 0.5082, 0.0862], ["Si", 0.2454, 0.754, 0.0857], ["Si", 0.4983, 0.0068, 0.0859], ["Si", 0.7509, 0.2456, 0.0857], ["Si", 0.497, 0.5042, 0.0871], ["Si", 0.7504, 0.7524, 0.0849], ["Si", 0.1242, 0.3861, 0.0443], ["Si", 0.3757, 0.1319, 0.041], ["Si", 0.1274, 0.8815, 0.0399], ["Si", 0.3774, 0.6363, 0.044], ["Si", 0.6181, 0.3709, 0.047], ["Si", 0.8795, 0.1313, 0.0382], ["Si", 0.6271, 0.8855, 0.0437], ["Si", 0.8825, 0.6369, 0.0397], ["Si", 0.9793, 0.2951, 0.9996], ["Si", 0.2723, 0.9895, 0.9981], ["Si", 0.9893, 0.7851, 0.9924], ["Si", 0.2697, 0.494, 0.0035], ["Si", 0.4754, 0.2818, 0.9984], ["Si", 0.7704, 0.9828, 0.9982], ["Si", 0.4803, 0.7852, 0.0027], ["Si", 0.759, 0.485, 0.0101], ["O", 0.242, 0.1672, 0.8659], ["O", 0.4949, 0.8908, 0.748], ["O", 0.0332, 0.2959, 0.9516], ["O", 0.1167, 0.3474, 0.7916], ["O", 0.099, 0.132, 0.7314], ["O", 0.0045, 0.5201, 0.74], ["O", 0.7251, 0.8813, 0.8049], ["O", 0.8857, 0.4957, 0.8996], ["O", 0.546, 0.7346, 0.9609], ["O", 0.8114, 0.7716, 0.4619], ["Al", 0.9501, 0.1047, 0.8616], ["Al", 0.6846, 0.0102, 0.9002], ["O", 0.4158, 0.6332, 0.7289], ["O", 0.6663, 0.3383, 0.8872], ["Al", 0.1365, 0.8105, 0.803], ["Ga", 0.7132, 0.4607, 0.9185], ["O", 0.6833, 0.1455, 0.7829], ["O", 0.2183, 0.6984, 0.4686], ["Al", 0.024, 0.6937, 0.732], ["Al", 0.6093, 0.1185, 0.6432], ["Al", 0.8836, 0.4295, 0.7161], ["O", 0.1545, 0.44, 0.8835], ["O", 0.1755, 0.9953, 0.5525], ["O", 0.5611, 0.2491, 0.6116], ["O", 0.5313, 0.5292, 0.6696], ["O", 0.3713, 0.3886, 0.9927], ["O", 0.8071, 0.6225, 0.8169], ["O", 0.1385, 0.5458, 0.6104], ["Al", 0.6834, 0.5718, 0.7871], ["O", 0.4831, 0.2679, 0.8336], ["O", 0.3005, 0.9955, 0.7122], ["Al", 0.5963, 0.1628, 0.4988], ["Al", 0.3933, 0.2346, 0.6209], ["O", 0.0534, 0.6718, 0.6754], ["Ga", 0.5323, 0.549, 0.6121], ["Al", 0.0314, 0.8252, 0.8921], ["O", 0.376, 0.8845, 0.986], ["O", 0.5097, 0.2487, 0.9505], ["O", 0.0271, 0.1734, 0.536], ["Ga", 0.9132, 0.7697, 0.5047], ["O", 0.1428, 0.6715, 0.7724], ["O", 0.0766, 0.8593, 0.7146], ["O", 0.5163, 0.0347, 0.482], ["O", 0.4065, 0.4116, 0.8865], ["O", 0.6808, 0.2099, 0.4575], ["O", 0.8326, 0.3176, 0.5843], ["Al", 0.3916, 0.481, 0.7001], ["Al", 0.376, 0.9916, 0.7629], ["O", 0.5025, 0.3884, 0.7313], ["O", 0.554, 0.1045, 0.8875], ["Al", 0.4575, 0.2381, 0.7137], ["O", 0.2143, 0.9068, 0.639], ["O", 0.4223, 0.1516, 0.7589], ["Ga", 0.6438, 0.3161, 0.5657], ["O", 0.9897, 0.4148, 0.6674], ["Ga", 0.0162, 0.6512, 0.5866], ["O", 0.9903, 0.866, 0.8016], ["O", 0.4825, 0.998, 0.8152], ["O", 0.4158, 0.7583, 0.8187], ["O", 0.2514, 0.495, 0.5275], ["Al", 0.1467, 0.5858, 0.4958], ["Al", 0.2055, 0.0465, 0.9], ["O", 0.8716, 0.7436, 0.7449], ["O", 0.8177, 0.7663, 0.5518], ["O", 0.8759, 0.2754, 0.7352], ["Al", 0.2941, 0.5098, 0.9086], ["O", 0.8588, 0.3838, 0.992], ["O", 0.3888, 0.4842, 0.5995], ["O", 0.6715, 0.6201, 0.8902], ["O", 0.7379, 0.4919, 0.7431], ["O", 0.597, 0.7022, 0.7695], ["O", 0.6479, 0.4885, 0.5729], ["O", 0.873, 0.8783, 0.9863], ["O", 0.875, 0.5736, 0.6038], ["Ga", 0.3715, 0.3749, 0.5079], ["O", 0.7162, 0.1734, 0.5389], ["Al", 0.3188, 0.7727, 0.8656], ["Al", 0.8709, 0.1868, 0.5566], ["Al", 0.3529, 0.9528, 0.6631], ["O", 0.8651, 0.3639, 0.443], ["O", 0.6249, 0.6136, 0.4459], ["Al", 0.6024, 0.8247, 0.6407], ["O", 0.3738, 0.8695, 0.447], ["O", 0.3174, 0.4999, 0.7978], ["O", 0.7186, 0.0228, 0.9521], ["Al", 0.4336, 0.6217, 0.7854], ["Ga", 0.1556, 0.2986, 0.8481], ["O", 0.5771, 0.8691, 0.8847], ["Al", 0.1972, 0.1677, 0.5404], ["O", 0.5458, 0.5187, 0.8107], ["Al", 0.1628, 0.4992, 0.7656], ["O", 0.2873, 0.2279, 0.5798], ["O", 0.6601, 0.9649, 0.6224], ["O", 0.9394, 0.1155, 0.8054], ["O", 0.2272, 0.489, 0.7072], ["Ga", 0.7418, 0.6372, 0.5735], ["O", 0.8957, 0.8875, 0.6605], ["O", 0.1215, 0.1001, 0.4534], ["O", 0.3747, 0.3094, 0.6714], ["O", 0.2294, 0.5426, 0.9568], ["O", 0.9821, 0.9354, 0.4907], ["Ga", 0.0123, 0.2212, 0.767], ["Al", 0.55, 0.7134, 0.9083], ["Al", 0.858, 0.779, 0.8056], ["O", 0.042, 0.7701, 0.9438], ["O", 0.0529, 0.9918, 0.8858], ["Al", 0.2025, 0.8589, 0.5851], ["Al", 0.2723, 0.5701, 0.5777], ["Al", 0.465, 0.9841, 0.871], ["O", 0.8979, 0.0329, 0.5784], ["O", 0.2609, 0.2429, 0.4917], ["Al", 0.4344, 0.4187, 0.831], ["O", 0.0367, 0.5031, 0.4706], ["O", 0.3871, 0.6571, 0.8957], ["Al", 0.1509, 0.9866, 0.7353], ["Al", 0.6339, 0.4479, 0.7031], ["O", 0.9964, 0.2593, 0.8702], ["O", 0.2301, 0.9339, 0.7836], ["O", 0.6832, 0.5259, 0.9683], ["O", 0.3212, 0.9292, 0.8834], ["O", 0.5993, 0.175, 0.6971], ["Al", 0.0176, 0.0068, 0.5398], ["Al", 0.7936, 0.0351, 0.798], ["Ga", 0.8681, 0.4166, 0.6274], ["O", 0.4358, 0.0788, 0.6411], ["O", 0.0483, 0.8119, 0.6002], ["O", 0.1594, 0.7668, 0.8574], ["O", 0.283, 0.7285, 0.5732], ["Al", 0.5348, 0.1552, 0.8004], ["O", 0.7607, 0.4112, 0.6722], ["O", 0.6115, 0.7007, 0.6058], ["O", 0.7995, 0.0436, 0.8627], ["Al", 0.8241, 0.9954, 0.6268], ["O", 0.7828, 0.1297, 0.6548], ["Al", 0.8253, 0.6264, 0.873], ["Al", 0.0614, 0.8333, 0.6584], ["Al", 0.0077, 0.3859, 0.9073], ["O", 0.5119, 0.2864, 0.5254], ["Ga", 0.7642, 0.1533, 0.7165], ["Al", 0.1112, 0.5212, 0.6673], ["Al", 0.5631, 0.8476, 0.7977], ["Al", 0.5224, 0.7595, 0.7166], ["O", 0.4357, 0.457, 0.4643], ["O", 0.457, 0.8259, 0.6653], ["O", 0.2209, 0.0467, 0.954], ["O", 0.6726, 0.7926, 0.6906], ["O", 0.8107, 0.0007, 0.7374], ["O", 0.8969, 0.7675, 0.8689], ["Al", 0.8146, 0.8577, 0.7106], ["O", 0.0405, 0.6716, 0.5288], ["Al", 0.5232, 0.2711, 0.8956]]}, "definitions": "The barrier for holes is the channel's valence edge less the insulator's, and that for electrons is the insulator's conduction edge less the channel's. By our own rule, the glass's valence edge passes over one filled level for every 20 anions, which in oxides usually puts it 0.2 to 0.7 eV under the highest, and with nitrogen can put it further. Its conduction edge passes over up to as many empty levels that are spread over fewer than ten atoms.", "run_times": ["r²SCAN and HSE06 on the channel's crystal in our DFT code (8 atoms): 26 s on 16 vCPUs (Intel Xeon).", "melt, quench and vibrations of the glass with PET-MAD, 6 runs (125 atoms): 2,874 to 4,564 s each on 4 vCPUs (AMD EPYC).", "r²SCAN relaxation of the glass in our DFT code, 6 runs (125 atoms): 117 to 201 s each on 16 vCPUs (AMD EPYC).", "levels of the glass in our DFT code, once with HSE06 and twice with dielectric-dependent PBE0, 6 runs (125 atoms): 174 to 413 s each on 16 vCPUs (AMD EPYC, Intel Xeon).", "melt and quench of the insulator on the channel with PET-MAD, 10 runs (239 atoms): 828 to 1,160 s each on 16 vCPUs (AMD EPYC, Intel Xeon).", "r²SCAN relaxation of the stack in our DFT code, 10 runs (239 atoms): 98 to 275 s each on 16 vCPUs (AMD EPYC, Intel Xeon)."]}